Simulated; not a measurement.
{"formula": "SrZn4Ga2", "space_group": "Cmmm", "property": "optical response and colour of a metal", "method": {"name": "r²SCAN", "program": "dft", "known_error": "In our tests on 21 metals, its reflectance near 633 nm missed the measured one by 4 percentage points in the median, but by 19 to 28 in copper, TiN and AuAl₂, and in an earlier test by 38 in VN."}, "notes": ["The spectrum is that of independent particles, without local fields or spin–orbit coupling. The free electrons' damping isn't calculated, but taken as 0.1 eV. The transitions between bands are smeared by 0.1 eV, and their lifetimes, which would smooth peaks and dips, are left out.", "A reflectance is a flat surface's at normal incidence, and the colour is that of its mirror reflection in daylight. They and ε are means over polarisations. The film is free-standing and has that mean ε, and the sunlight is AM1.5G. The sphere is far smaller than the wavelength, and a value for a range is a mean over photon energy.", "The lowest plasmon is taken as the first energy at which ε₁ rises through zero with an ε₂ under 2, or under 5 if that zero is sharp. The strongest peak of energy loss can lie far higher. Over 8 eV ε₁ often grazes zero, so the plasmon can be many eV wide, and another zero could have counted. Its energy hasn't been tested against measurement."], "values": {"unscreened_plasma_energy_of_free_electrons_eV": 6.28, "least_unscreened_plasma_energy_over_polarisations_eV": 5.89, "polarisation_of_plasmon_and_onset": "along a", "lowest_plasmon_eV": 12.49, "interband_onset_eV": null, "reflectance_percent": {"450 nm": 68, "550 nm": 65, "633 nm": 57, "650 nm": 57}, "permittivity_at_633_nm": {"ε1": 2.2, "ε2": 25}, "interband_ε2": {"0.5 eV": 51, "0.75 eV": 38, "1 eV": 27, "1.25 eV": 22, "1.5 eV": 19, "2 eV": 25, "3 eV": 15, "5 eV": 5.1}, "colour_CIELAB": {"L*": 83, "a*": -3, "b*": -4, "C*": 5}, "sunlight_absorbed_by_an_opaque_piece_percent": 33, "daylight_through_a_10_nm_film_percent": 14, "width_of_hyperbolic_range_eV": 0.0, "absorption_of_a_small_sphere_in_water_um2_per_um3": {"400 to 700 nm": 10, "700 to 1350 nm": 5.7}, "mean_interband_ε2_from_800_to_2500_nm": 30}, "structure": {"cell": {"a": 4.253, "b": 14.259, "c": 4.241}, "sites": [["Sr", "2a", 0, 0, 0], ["Zn", "4i", 0, 0.3081, 0], ["Zn", "4j", 0, 0.1896, 0.5], ["Ga", "4j", 0, 0.4089, 0.5]], "relaxed_in": "r²SCAN", "starting_structure": "a calculated one from the Alexandria database"}, "ground_state": {"method": "r²SCAN", "program": "dft", "energy_above_hull_meV_per_atom": 68, "magnetic_order": "none"}, "notes_on_the_results": {"notes": ["The free electrons' plasma energy is 6.28 eV (6.5 along a, 5.9 along b and 6.4 along c). The plasmon is given for light polarised along a, where the crystal conducts best. That polarisation's ε₁ first rises through zero at 1.55 eV, but with an ε₂ of 14 that is too damped to count as a plasmon. The lowest zero that is sharp, or has little loss, is the plasmon at 12.49 eV.", "Up to 8 eV, the mean ε₂ of the transitions between bands has a local peak of 32 at 2.2 eV. For light polarised along a, the ε₂ of the transitions between bands is already over 1 at 0.3 eV, the lowest energy that is looked at, so no onset is given. A clear window, in which it stays under 1 just above the plasmon, is looked for only where the plasmon lies under 5 eV.", "At 633 nm, by axis, ε is 6.1 + 23i along a, −9.2 + 25i along b and 9.7 + 28i along c. Depending on the polarisation, it reflects 52% along a, 65% along b and 55% along c, a contrast of 12 points by the unrounded values.", "Between 0.5 and 5 eV, a small sphere of it in water absorbs with its most prominent peak at 1.48 eV, where its cross-section for each volume is 8.8 μm² per μm³ and ε is −3.4 + 14i for the polarisation that absorbs most. By 5 eV that cross-section has risen further, to 75. The sphere's plasmon needs ε₁ near −3.5 and a small ε₂.", "From 1.52 eV to 2.22 eV, ε₁ is negative for one polarisation and positive for another. But to count as hyperbolic it has to be larger in size than ε₂ in both, and no such range is 0.05 eV wide. Within that stretch it comes nearest at 1.84 eV, where ε is 5.7 + 21i along a, −11 + 24i along b and 9.6 + 22i along c."]}, "run_times": {"this_property": ["r²SCAN single point with independent-particle optics (7 atoms, 450 k-points, 87 bands, k·p interpolation between the k-points): 90 s on 4 vCPUs (AMD EPYC)."]}}